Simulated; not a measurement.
{"formula": "Tl2NbBr2Cl4", "space_group": "C2/m", "property": "relaxed structure and formation energy", "method": {"name": "r²SCAN+rVV10", "program": "our DFT code"}, "notes": ["A learned potential took the relaxation's first steps, and DFT finished it. No distortion of lower symmetry was looked for, except any that an order of spins or orbitals brings, so the crystal may be unstable against one.", "The values with spin–orbit coupling rest on a further run, with no atom moved and the spins started along c. All the others leave it out. In our tests on six compounds, our DFT code and VASP differed by 0.01 eV per atom on average in the coupling's effect on the formation energy.", "The hull is built from a list of measured and predicted phases of these elements, in the same method. Most of those were relaxed by a learned potential and then loosely by DFT, which in a few left the potential's cell as it was.", "In our tests the cohesive energies of 22 transition metals missed by 0.4 eV per atom on average, and a compound carries its elements' errors in proportion.", "Without spin–orbit coupling, which lowers free atoms of Tl, Pb, Bi and Po, the cohesive energy is too high.", "A label such as Cl1 counts that element's sites, in the structure's order.", "Our list of phases has no other structure of this formula, so none was compared.", "Its gap is called direct or indirect in the zone of the magnetic cell, which is twice as large as the crystal's primitive cell and folds its bands.", "Without a U, the gap in r²SCAN+rVV10 of a compound with moments on an open d shell can be several times too narrow.", "r²SCAN+rVV10 can choose the wrong magnetic order, or give one to a crystal that really has none."], "values": {"formation_energy_eV_per_atom": -1.34, "energy_above_hull_meV_per_atom": 0, "cohesive_energy_eV_per_atom": 3.53, "band_gap_eV": 0.4, "gap_is_direct": false, "least_direct_gap_eV": 0.54, "density_g_per_cm3": 5.32, "volume_Å3_per_atom": 27.86, "magnetic_order": "antiferromagnetic", "kind_of_order_is_decided_in_this_method": true, "net_moment_μB_per_formula_unit": 0.0, "formation_energy_with_spin_orbit_eV_per_atom": -1.298, "band_gap_with_spin_orbit_eV": 0.39, "dimensions_of_bonding": 3, "is_polar": false, "nearest_neighbours_Å": {"Nb–Cl": 2.37, "Nb–Br": 2.6, "Tl–Br": 3.39}, "neighbours": {"Tl": "4 Br (2 at 3.39 and 2 at 3.57 Å) [TlBr₄ square, angles 72 to 97°]", "Nb": "4 Cl (2 at 2.37 and 2 at 2.44 Å) and 2 Br at 2.60 Å [NbCl₄Br₂ octahedron]", "Br": "1 Nb at 2.60 Å and 4 Tl (2 at 3.39 and 2 at 3.57 Å)", "Cl1": "1 Nb at 2.44 Å", "Cl2": "1 Nb at 2.37 Å"}, "shortest_distances_of_other_pairs_Å": {"Tl–Cl": 3.4}, "lowest_mixture_of_other_formulas": [{"formula": "Tl2NbCl6", "space_group": "I4/mmm", "share_of_atoms": 0.667, "formation_energy_eV_per_atom": -1.486, "structure_is_from": "Alexandria"}, {"formula": "Tl2NbBr6", "space_group": "P2_1/c", "share_of_atoms": 0.333, "formation_energy_eV_per_atom": -1.038, "structure_is_from": "Alexandria"}], "energy_above_that_mixture_meV_per_atom": -3}, "structure": {"cell": {"a": 9.211, "b": 10.361, "c": 6.943, "beta": 130.82}, "sites": [["Tl", "4g", 0, 0.2641, 0], ["Nb", "2c", 0, 0, 0.5], ["Br", "4i", 0.2136, 0, 0.992], ["Cl", "4h", 0, 0.2357, 0.5], ["Cl", "4i", 0.2794, 0, 0.5491]], "relaxed_in": "r²SCAN+rVV10", "before_relaxation": {"source": "a calculated one, made by putting other elements into a structure from the Materials Project or the Crystallography Open Database and relaxing it with the learned potential PET-OMat", "space_group": "C2/m", "cell": {"a": 10.18, "b": 10.173, "c": 7.446, "beta": 132.99}, "sites": [["Tl", "4g", 0, 0.2663, 0], ["Nb", "2c", 0, 0, 0.5], ["Br", "4i", 0.1999, 0, 0.9761], ["Cl", "4h", 0, 0.2367, 0.5], ["Cl", "4i", 0.2721, 0, 0.5715]]}}, "notes_on_the_results": {"notes": ["Through its 4 Br, Tl shares edges with 4 Tl, and corners with 4 Tl (Tl–Br–Tl 169°) and 4 Nb. Through its 2 Br and 4 Cl, Nb shares corners with 8 Tl.", "The formation energy is relative to hcp Tl, bcc Nb, solid Br₂ and Cl₂ molecules.", "Spin–orbit coupling changes the gap by at most a third, and on average narrows the direct gaps by under a third of the least one, so the bands are taken not to be inverted by it."], "on_the_method": {"known_error": "On compounds with a large volume per atom in our tests, it missed measured formation enthalpies by 0.06 eV per atom and volumes by 1.7% on average. Its competing phases and elements may have used any of our builds. Put on one zero, their energies agreed within 0.13 meV per atom in nine of ten, but about one magnetic run in fifty ended in another state."}}, "run_times": {"relaxation_and_ground_state": ["The learned potential PET-MAD, first guess at the structure, which DFT may not use (9 atoms): 13 s on 4 vCPUs (AMD EPYC).", "Our DFT code, r²SCAN+rVV10 single point, 4 runs (9 atoms): from 8 s (80 k-points, light settings) to 20 s (48 k-points, spin-polarised) on 4 vCPUs (Intel Xeon), summing to 52 s.", "Our DFT code, r²SCAN+rVV10 single point, 15 runs (spin-polarised): from 8 s (9 atoms, 84 k-points, light settings) to 23 s (18 atoms, 60 k-points, light settings) on 16 vCPUs (Intel Xeon), summing to 3.5 min.", "Our DFT code, r²SCAN+rVV10 relaxation, 4 runs (spin-polarised): from 12 s (9 atoms, 80 k-points, 2 steps) to 50 s (9 atoms, 144 k-points, 8 steps) on 16 vCPUs (Intel Xeon), summing to 1.8 min.", "Our DFT code, r²SCAN+rVV10 single point with band energies, 4 runs (18 atoms, spin-polarised): from 10 s (30 k-points, bands at 11 k-points) to 41 s (72 k-points, bands at 90 k-points) on 16 vCPUs (Intel Xeon), summing to 99 s.", "Our DFT code, r²SCAN+rVV10+SOC single point with band energies, 2 runs (18 atoms, 30 k-points): 77 s (bands at 11 k-points) and 93 s (with a search for the band edges over many further k-points) on 16 vCPUs (Intel Xeon).", "Together these used 2.7 vCPU-hours."]}}